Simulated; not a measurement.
{"formula": "NbNi15Si4", "space_group": "P4/mmm", "property": "optical response and colour of a metal", "method": {"name": "r²SCAN", "program": "dft", "known_error": "In our tests on 21 metals, its reflectance near 633 nm missed the measured one by 4 percentage points in the median, but by 19 to 28 in copper, TiN and AuAl₂, and in an earlier test by 38 in VN."}, "notes": ["The spectrum is that of independent particles, without local fields or spin–orbit coupling. The free electrons' damping isn't calculated, but taken as 0.1 eV. The transitions between bands are smeared by 0.1 eV, and their lifetimes, which would smooth peaks and dips, are left out.", "A reflectance is a flat surface's at normal incidence, and the colour is that of its mirror reflection in daylight. They and ε are means over polarisations. The film is free-standing and has that mean ε, and the sunlight is AM1.5G. The sphere is far smaller than the wavelength, and a value for a range is a mean over photon energy.", "The lowest plasmon is taken as the first energy at which ε₁ rises through zero with an ε₂ under 2, or under 5 if that zero is sharp. The strongest peak of energy loss can lie far higher. Over 8 eV ε₁ often grazes zero, so the plasmon can be many eV wide, and another zero could have counted. Its energy hasn't been tested against measurement."], "values": {"unscreened_plasma_energy_of_free_electrons_eV": 1.94, "least_unscreened_plasma_energy_over_polarisations_eV": 1.22, "polarisation_of_plasmon_and_onset": "across c", "lowest_plasmon_eV": 19.32, "interband_onset_eV": null, "reflectance_percent": {"450 nm": 58, "550 nm": 64, "633 nm": 66, "650 nm": 67}, "permittivity_at_633_nm": {"ε1": -9.0, "ε2": 33}, "interband_ε2": {"0.5 eV": 27, "0.75 eV": 50, "1 eV": 55, "1.25 eV": 63, "1.5 eV": 52, "2 eV": 31, "3 eV": 13, "5 eV": 8.0}, "plasmonic_quality_−ε1/ε2_at_633_nm": 0.28, "colour_CIELAB": {"L*": 84, "a*": 0, "b*": 6, "C*": 6}, "sunlight_absorbed_by_an_opaque_piece_percent": 36, "daylight_through_a_10_nm_film_percent": 17, "width_of_hyperbolic_range_eV": 0.0, "absorption_of_a_small_sphere_in_water_um2_per_um3": {"400 to 700 nm": 14, "700 to 1350 nm": 2.5}, "mean_interband_ε2_from_800_to_2500_nm": 52}, "structure": {"cell": {"a": 3.511, "c": 17.42}, "sites": [["Nb", "1a", 0, 0, 0], ["Ni", "1c", 0.5, 0.5, 0], ["Ni", "2e", 0, 0.5, 0.5], ["Ni", "2h", 0.5, 0.5, 0.2049], ["Ni", "2h", 0.5, 0.5, 0.4014], ["Ni", "4i", 0, 0.5, 0.1067], ["Ni", "4i", 0, 0.5, 0.3032], ["Si", "2g", 0, 0, 0.2078], ["Si", "2g", 0, 0, 0.4027]], "relaxed_in": "r²SCAN", "starting_structure": "a guess, made by putting other elements into a known structure and scaling its cell"}, "ground_state": {"method": "r²SCAN", "program": "dft", "energy_above_hull_meV_per_atom": 12, "magnetic_order": "none"}, "notes_on_the_results": {"notes": ["The free electrons' plasma energy is 1.94 eV (2.2 across c and 1.2 along c). The plasmon is given for light polarised across c, where the crystal conducts best. That polarisation's ε₁ first rises through zero at 0.25 eV, but with an ε₂ of 50 that is too damped to count as a plasmon. The lowest zero that is sharp, or has little loss, is the plasmon at 19.32 eV.", "Up to 8 eV, the mean ε₂ of the transitions between bands has a local peak of 63 at 1.2 eV. For light polarised across c, the ε₂ of the transitions between bands is already over 1 at 0.3 eV, the lowest energy that is looked at, so no onset is given. A clear window, in which it stays under 1 just above the plasmon, is looked for only where the plasmon lies under 5 eV.", "At 633 nm, depending on the polarisation, it reflects 67% across c and 64% along c, a contrast of 3 points.", "The absorption of a small sphere of it in water has no strong, clear peak between 0.5 and 5 eV, but rises to 55 μm² per μm³ by 5 eV. The sphere's plasmon needs ε₁ near −3.5 and a small ε₂.", "From 5.11 eV to 5.49 eV, ε₁ is negative for one polarisation and positive for another, and that is the widest of several such stretches. But to count as hyperbolic it has to be larger in size than ε₂ in both, and no such range is 0.05 eV wide. Within that stretch it comes nearest at 5.32 eV, where ε is −1.2 + 7.9i across c and 1.5 + 8.7i along c."]}, "run_times": {"this_property": ["r²SCAN single point with independent-particle optics (20 atoms, 288 k-points, 305 bands, k·p interpolation between the k-points): 11 min on 4 vCPUs (Intel Xeon)."]}}